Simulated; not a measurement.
{"formula": "Cs2TlYBr6", "space_group": "P2_1/c", "property": "Bader charges", "method": {"name": "r²SCAN+rVV10, with Bader's analysis of the density", "program": "our DFT code", "known_error": "In our tests on over 100 crystals, our DFT code's and VASP's mean charges of an element differed by 0.01 e in the median, and by about 0.3 e at most, in perchlorates, where our DFT code's match a calculation with all the electrons."}, "notes": ["A Bader charge is not an oxidation state: in a salt it's usually smaller, and in an alloy it also counts how the atoms share the space.", "Our own script averages the atoms' charges, and gives any maximum of the density on a bond between two like atoms of a non-metal or metalloid to those atoms.", "The values leave out spin–orbit coupling.", "The remaining notes are on the crystal's structure and ground state.", "The gap of a halide in r²SCAN+rVV10 is typically 25 to 35% too narrow, by our tests.", "With spin–orbit coupling a gap in r²SCAN+rVV10 is usually too narrow, so it needn't be nearer the real one than the gap without."], "structure": {"cell": {"a": 7.804, "b": 8.564, "c": 13.978, "beta": 122.96}, "sites": [["Cs", "4e", 0.2208, 0.0769, 0.7533], ["Tl", "2a", 0, 0, 0], ["Y", "2d", 0.5, 0, 0.5], ["Br", "4e", 0.1647, 0.17, 0.4648], ["Br", "4e", 0.2945, 0.7174, 0.4635], ["Br", "4e", 0.3426, 0.0121, 0.2672]], "relaxed_in": "r²SCAN+rVV10", "starting_structure": "a calculated one from the Alexandria database"}, "values": {"mean_charges_e": {"Cs": 0.86, "Tl": 0.69, "Y": 2.09, "Br": -0.75}, "mean_basin_volumes_Å3": {"Cs": 40.1, "Tl": 31.5, "Y": 14.7, "Br": 42.7}}, "ground_state": {"method": "r²SCAN+rVV10", "program": "our DFT code", "energy_above_hull_meV_per_atom": 22, "magnetic_order": "none"}, "notes_on_the_results": {"notes": ["The basins leave out 2% of the cell, where the density is under 0.001 electrons per bohr³."]}, "run_times": {"this_property": ["Our DFT code, r²SCAN+rVV10 single point with Bader charges (20 atoms, 60 k-points): 32 s on 16 vCPUs (AMD EPYC)."]}}